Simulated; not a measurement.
{"formula": "MgAl2O4", "space_group": "R3m", "property": "elastic stiffness", "method": {"name": "r²SCAN, from the stresses under strains of about 1% with the atoms relaxed, at 0 K", "program": "dft", "known_error": "In our tests of r²SCAN on semiconductors and insulators without moments, the bulk modulus was typically 6% from the measured one (167 crystals), and the shear modulus 4%, mostly too high (57)."}, "notes": ["The constants are the independent ones, in Voigt's notation, with x along a and y in the plane of a and b.", "The first three moduli are a polycrystal's, as Hill's means of Reuss's and Voigt's bounds, and they give the sound speeds and the Debye temperature. The hydrostatic bulk modulus is a single crystal's, in the limit of zero pressure. The minimum conductivity is Cahill's estimate of what vibrations alone would carry in the same solid fully disordered, at high temperature, and isn't the crystal's.", "An elastically stable crystal can still have unstable vibrations.", "The remaining notes are on the crystal's structure and ground state.", "The gap in r²SCAN is typically 20 to 30% too narrow, by our tests."], "values": {"bulk_modulus_GPa": 200, "shear_modulus_GPa": 109, "young_modulus_GPa": 276, "poisson_ratio": 0.27, "elastically_stable": true, "elastic_constants_GPa": {"C11": 377, "C12": 127, "C13": 97.0, "C33": 402, "C44": 93.9, "C14": 42.5}, "density_g_per_cm3": 3.58, "hydrostatic_bulk_modulus_GPa": 200, "bulk_modulus_bounds_GPa": [200, 200], "shear_modulus_bounds_GPa": [98.9, 118], "universal_anisotropy_index": 0.98, "bulk_over_shear_modulus": 1.84, "young_moduli_along_x_y_z_GPa": [290, 290, 364], "linear_compressibilities_along_x_y_z_per_TPa": [1.66, 1.66, 1.69], "longitudinal_sound_speed_km_per_s": 9.81, "transverse_sound_speed_km_per_s": 5.51, "mean_sound_speed_km_per_s": 6.13, "debye_temperature_K": 864, "minimum_lattice_thermal_conductivity_W_per_m_K": 2.6}, "measured": ["Measured on MgAl2O4 (Fd-3m): Debye temperature 862 K (300 K, from elastic constants, derived from measured elastic moduli at T).", "Measured on MgAl2O4 (spinel, Fd-3m): Debye temperature 850 K (single crystal).", "Measured on MgAl2O4 (spinel, Fd-3m): Poisson's ratio 0.26 (ceramic, Raytran spinel).", "Measured on MgAl2O4 (Fd-3m): Poisson's ratio 0.28 (300 K, isotropic aggregate average, from elastic constants).", "Measured on MgAl2O4 (spinel, Fd-3m): Young's modulus 260 GPa (typical, dense ceramic).", "Measured on MgAl2O4 (Fd-3m): Young's modulus 273 GPa (ceramic).", "Measured on MgAl2O4 (Fd-3m): Young's modulus 272 GPa (294 K, impulse excitation of vibration).", "Measured on MgAl2O4 (spinel, Fd-3m): bulk modulus 196 GPa (from measured single-crystal elastic constants).", "Measured on MgAl2O4 (spinel, Fd-3m): bulk modulus 197 GPa (adiabatic).", "Measured on MgAl2O4 (Fd-3m): bulk modulus 199 GPa (single crystal, 295 K, Brillouin scattering).", "Measured on MgAl2O4 (spinel): density 3.6 g/cm³ (polycrystal, true density of electrofused product, pores excluded).", "Measured on MgAl2O4 (spinel, Fd-3m): density 3.6 g/cm³ (296 K).", "Measured on MgAl2O4 (spinel, Fd-3m): density 3.6 g/cm³ (298 K).", "Measured on MgAl2O4 (spinel, Fd-3m): longitudinal speed of sound 9.93 km/s.", "Measured on MgAl2O4 (spinel, Fd-3m): longitudinal speed of sound 9.712 km/s.", "Measured on MgAl2O4 (spinel, Fd-3m): longitudinal speed of sound 9730 m/s, or 9.73 km/s (polycrystal).", "Measured on MgAl2O4 (Fd-3m): shear modulus 108 GPa.", "Measured on MgAl2O4 (spinel, Fd-3m): shear modulus 108 GPa (single crystal, 298 K, Hill average from single-crystal elastic constants).", "Measured on MgAl2O4 (Fd-3m): shear modulus 108.2 GPa (300 K).", "Measured on MgAl2O4 (spinel, Fd-3m): transverse speed of sound 5.65 km/s.", "Measured on MgAl2O4 (spinel, Fd-3m): transverse speed of sound 5.471 km/s (single crystal, 298 K, Hill average from single-crystal elastic constants, ultrasonic pulse).", "Measured on MgAl2O4 (spinel, Fd-3m): transverse speed of sound 5470 m/s (average value)."], "structure": {"cell": {"a": 5.714, "c": 56.018}, "sites": [["Mg", "3a", 0, 0, 0], ["Mg", "3a", 0, 0, 0.0605], ["Mg", "3a", 0, 0, 0.2493], ["Mg", "3a", 0, 0, 0.3112], ["Mg", "3a", 0, 0, 0.4044], ["Mg", "3a", 0, 0, 0.4989], ["Mg", "3a", 0, 0, 0.5618], ["Mg", "3a", 0, 0, 0.8117], ["Al", "3a", 0, 0, 0.1558], ["Al", "3a", 0, 0, 0.6554], ["Al", "3a", 0, 0, 0.7496], ["Al", "3a", 0, 0, 0.9056], ["Al", "9b", 0.1645, 0.8355, 0.1139], ["Al", "9b", 0.164, 0.836, 0.3634], ["Al", "9b", 0.1664, 0.8336, 0.8639], ["Al", "9b", 0.1666, 0.8334, 0.6139], ["O", "3a", 0, 0, 0.0961], ["O", "3a", 0, 0, 0.2145], ["O", "3a", 0, 0, 0.3453], ["O", "3a", 0, 0, 0.4635], ["O", "3a", 0, 0, 0.5962], ["O", "3a", 0, 0, 0.7174], ["O", "3a", 0, 0, 0.8463], ["O", "3a", 0, 0, 0.9648], ["O", "9b", 0.146, 0.854, 0.6774], ["O", "9b", 0.1484, 0.8516, 0.9274], ["O", "9b", 0.149, 0.851, 0.1774], ["O", "9b", 0.1631, 0.8369, 0.4282], ["O", "9b", 0.1795, 0.8205, 0.0481], ["O", "9b", 0.1849, 0.8151, 0.2999], ["O", "9b", 0.1848, 0.8152, 0.5501], ["O", "9b", 0.1857, 0.8143, 0.8004]], "relaxed_in": "r²SCAN", "starting_structure": "a calculated one from the Materials Project"}, "ground_state": {"method": "r²SCAN", "program": "dft", "energy_above_hull_meV_per_atom": 7, "magnetic_order": "none"}, "notes_on_the_results": {"notes": ["The remaining notes are on the crystal's structure and ground state.", "The crystal lies 7 meV per atom above another structure of this formula, a measured one (COD 9005807) in space group Fd-3m."]}, "run_times": {"this_property": ["r²SCAN relaxation in a fixed cell for the elastic constants, 5 runs (56 atoms, 49 k-points): from 23 s (2 steps) to 76 s (5 steps) on 16 vCPUs (AMD EPYC), summing to 4.9 min."]}}